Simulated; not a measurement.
{"formula": "CuAuF4", "space_group": "I4/mcm", "property": "Bader charges", "method": {"name": "r²SCAN, with Bader's analysis of the density", "program": "our DFT code", "known_error": "In our tests on over 100 crystals, our DFT code's and VASP's mean charges of an element differed by 0.01 e in the median, and by about 0.3 e at most, in perchlorates, where our DFT code's match a calculation with all the electrons."}, "notes": ["A Bader charge is not an oxidation state: in a salt it's usually smaller, and in an alloy it also counts how the atoms share the space.", "Our own script averages the atoms' charges, and gives any maximum of the density on a bond between two like atoms of a non-metal or metalloid to those atoms.", "Electrons between the atoms, as in an electride, count as an atom's unless the density has a maximum there.", "The values leave out spin–orbit coupling.", "The remaining notes are on the crystal's structure and ground state.", "Without a U, r²SCAN can turn an insulating oxide or halide with moments into a metal.", "r²SCAN can give a metal moments that are too large, or that the real one lacks, and can choose the wrong order."], "structure": {"cell": {"a": 5.292, "c": 10.538}, "sites": [["Cu", "4a", 0, 0, 0.25], ["Au", "4d", 0, 0.5, 0], ["F", "16l", 0.1834, 0.6834, 0.1409]], "relaxed_in": "r²SCAN", "starting_structure": "a calculated one from the Open Quantum Materials Database"}, "values": {"mean_charges_e": {"Cu": 1.2, "Au": 1.35, "F": -0.64}, "mean_basin_volumes_Å3": {"Cu": 10.4, "Au": 17.3, "F": 11.5}}, "ground_state": {"method": "r²SCAN", "program": "our DFT code", "energy_above_hull_meV_per_atom": 194, "magnetic_order": "ferrimagnetic"}, "notes_on_the_results": {"notes": ["The remaining notes are on the crystal's structure and ground state.", "Spin–orbit coupling takes the ground state's density of states at the Fermi level from 0.27 to 0.43 per eV per atom."]}, "run_times": {"this_property": ["Our DFT code, r²SCAN single point with Bader charges (12 atoms, 600 k-points, spin-polarised): 24 s on 16 vCPUs (AMD EPYC)."]}}